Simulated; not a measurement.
{"material": "amorphous Ge₆Te₇₈Se₁₆", "family": "selector and phase-change alloys", "design": {"base": "Te", "second": "Se", "second_percent": 16, "third": "Ge", "third_percent": 6, "fourth": null, "fourth_percent": 0}, "nominal_atomic_percent": {"Ge": 6.0, "Se": 16.0, "Te": 78.0}, "method": "One cell of this glass. A learned potential (a NEP) made a melt of about 100 atoms at 1400 K. The DFT code then cooled it on r²SCAN+rVV10's own forces, from 1200 to 300 K at 14 K/ps under 0.3 GPa, at Γ, with large-core PAW datasets, a cutoff of 300 eV, a smearing of 0.15 eV, steps of 10 fs and a loose convergence of the electrons. It then relaxed the atoms and the volume at 0 K, with its usual datasets. One cell's values scatter about the glass's. The load was chosen to bring six trial glasses near their measured densities when a learned potential cooled them. So fast a quench leaves more disorder than a real glass has, and the composition may really crystallise or unmix. The DFT code calculated the cells in r²SCAN+rVV10 at Γ, without spin. A cell counts as relaxed if no force is over 0.15 eV/Å. A learned potential proposes how the ions follow a strain or a field, and directions in which it slides are pinned. That can leave one cell's modulus a fifth too high. The moduli are Voigt's averages, an upper bound. Neighbours are counted within 0.4 Å of the sum of their covalent radii but not across four-membered rings, and their means are over the atoms. The mean bond length averages each kind of bond's median. The formation energy is from the elements' crystals, in the same build and at the same cutoff but on their own k-meshes, with no correction. The electrons' responses are plain r²SCAN's. ε∞ and the Born charges are by perturbation theory, on a shifted 2×2×2 mesh. The spectrum is the DFT code's, of independent electrons on a 2×2×2 mesh, with the empty bands raised by HSE06's shift. Tauc's line is fitted where α is 100,000 to 400,000 per cm. The index is at 1550 nm, from that spectrum alone. The index leaves out the defects' absorption, below the Tauc gap or under 0.25 eV in r²SCAN. From that cut up to the foot of the range of Tauc's fit, or to 0.2 eV above the cut if that is higher, ε₂ is capped by a curve of Tauc's form, (1 − cut/E)², which is scaled to meet the spectrum there, so that ε₂ falls to zero with no step. That shape is a choice. The cut, and the share of ε₂ that the cap keeps, are the whole glass's. A nearly gapless cell's index can be a fifth from the others'. In plain r²SCAN this cell's gap is 0.68 eV at Γ, but 0.44 eV on the spectrum's mesh, so a gap at Γ overstates its band gap.", "check_against_measurements": "None of these values has been checked against measurements.", "atoms_in_the_cell": {"Ge": 6, "Se": 16, "Te": 78}, "density_g_per_cm3": 5.421, "youngs_modulus_gpa": null, "mean_coordination": 2.28, "mean_bond_length_angstrom": 2.716, "formation_energy_ev_per_atom": 0.082, "static_dielectric_constant": 30.024, "refractive_index": 4.406, "tauc_gap_ev": 0.69, "bulk_modulus_gpa": null, "shear_modulus_gpa": null, "electronic_dielectric_constant": 16.426, "hse06_gap_between_levels_at_gamma_ev": 0.987, "failures": [], "structure_relaxed_by_dft": {"cubic_cell_side_angstrom": 15.282, "positions_angstrom": {"Ge": [[5.206, 12.338, 0.417], [4.668, 5.119, 1.88], [8.426, 8.831, 5.089], [4.86, 6.141, 14.89], [2.607, 6.811, 14.028], [2.457, 14.634, 14.924]], "Se": [[9.416, 11.05, 4.925], [0.621, 8.461, 5.415], [12.945, 7.01, 12.027], [6.408, 5.926, 3.335], [10.176, 7.371, 4.473], [14.017, 13.768, 6.274], [6.542, 11.488, 3.62], [8.923, 5.939, 10.149], [1.993, 8.814, 15.24], [11.798, 9.804, 8.131], [4.705, 2.782, 1.865], [4.021, 3.796, 8.045], [4.416, 11.559, 2.528], [1.832, 2.619, 4.185], [0.726, 5.488, 14.38], [2.812, 7.531, 11.718]], "Te": [[5.353, 12.271, 11.964], [11.191, 8.795, 14.476], [1.663, 13.322, 9.255], [10.087, 6.304, 7.915], [14.411, 2.605, 10.556], [1.924, 3.309, 13.476], [7.707, 8.626, 13.049], [6.59, 4.738, 13.509], [3.208, 6.594, 5.615], [9.936, 3.963, 5.787], [6.421, 6.378, 9.615], [6.332, 8.756, 3.533], [0.69, 1.749, 8.288], [5.559, 10.274, 7.431], [7.303, 2.249, 2.843], [10.923, 10.995, 2.848], [2.28, 0.566, 5.77], [9.468, 2.17, 11.978], [1.288, 9.428, 7.81], [5.369, 4.875, 5.884], [8.224, 2.006, 14.801], [6.086, 8.417, 15.246], [3.268, 13.018, 6.947], [7.675, 11.715, 15.168], [1.751, 2.302, 0.785], [1.388, 14.169, 3.43], [10.176, 2.046, 3.587], [3.808, 8.146, 8.118], [14.271, 12.104, 15.101], [12.447, 4.268, 9.377], [5.353, 4.244, 11.068], [13.749, 7.14, 5.935], [8.602, 13.58, 1.712], [1.642, 11.88, 5.046], [1.197, 11.94, 1.429], [14.213, 2.024, 0.897], [5.01, 14.954, 0.791], [11.581, 4.694, 12.264], [13.264, 4.373, 2.211], [14.361, 14.767, 14.225], [13.963, 8.682, 15.194], [10.547, 14.833, 4.66], [6.305, 13.696, 9.22], [0.598, 14.72, 11.813], [10.641, 2.033, 9.397], [14.46, 10.626, 11.329], [9.086, 5.319, 1.262], [11.347, 4.388, 15.245], [14.646, 3.1, 4.63], [6.224, 0.409, 13.636], [1.946, 10.851, 10.578], [13.378, 10.301, 3.836], [12.257, 14.179, 11.494], [10.068, 15.23, 0.067], [14.419, 6.855, 9.97], [13.808, 7.874, 2.523], [2.998, 8.387, 2.272], [9.879, 7.926, 1.954], [6.115, 14.187, 4.92], [6.747, 1.084, 10.175], [6.124, 1.737, 5.335], [5.998, 9.676, 11.179], [2.247, 5.741, 2.773], [7.901, 8.633, 7.653], [10.579, 12.705, 13.063], [11.221, 10.161, 12.008], [4.556, 1.319, 8.255], [3.355, 11.898, 13.895], [13.782, 11.235, 8.672], [13.255, 14.556, 3.96], [14.849, 4.782, 6.857], [1.543, 5.616, 10.594], [3.118, 0.474, 12.522], [13.583, 0.313, 7.974], [10.769, 13.896, 9.112], [7.763, 13.225, 6.923], [9.843, 11.337, 9.093], [8.505, 2.346, 7.474]]}}, "notes_on_the_results": {"why_null": "Values of youngs_modulus_gpa, bulk_modulus_gpa and shear_modulus_gpa that aren't known to be sound are left out."}, "run_times": ["melt and quench on a learned NEP in LAMMPS, and an anneal on PET-MAD-S 1.6, of which only 4 hot melts are used here, 6 runs (100 atoms): 830 to 1,167 s each on 4 vCPUs (AMD EPYC).", "r²SCAN+rVV10 dynamics in the DFT code, for one of a quench's four stages, 16 runs (100 atoms): 179 to 266 s each on one H100.", "r²SCAN+rVV10 relaxation, 4 runs (100 atoms): 262 to 588 s each on 8 vCPUs (AMD EPYC).", "r²SCAN optical spectrum and HSE06 levels in the DFT code, 4 runs (100 atoms): 139 to 535 s each on 16 vCPUs (AMD EPYC, Intel Xeon).", "r²SCAN+rVV10 elastic constants in the DFT code, with the ions' moves proposed by the learned potential PET-MAD-S 1.6, 4 runs (100 atoms): 207 to 589 s each on 16 vCPUs (AMD EPYC, Intel Xeon).", "r²SCAN response to a field in the DFT code, 3 runs (100 atoms): 24 to 43 s each on one H100.", "r²SCAN+rVV10 force constants in the DFT code, along moves proposed by the learned potential PET-MAD-S 1.6, 3 runs (100 atoms): 135 to 188 s each on 16 vCPUs (AMD EPYC)."]}